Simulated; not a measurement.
{"formula": "V3O5F", "space_group": "Amm2", "property": "band gap", "method": {"name": "HSE06, without phonons or spin–orbit coupling", "program": "dft", "known_error": "In our tests on seven magnetic oxides of Ti or V, HSE06's gap was 0.9 to 2.2 eV wider than the measured one."}, "notes": ["The least direct gap is taken within one spin.", "HSE06's band edges were sought on its k-mesh, at points where the ground state's bands lie at or near their edges, and where its own levels pointed to a narrower gap. So a place that symmetry doesn't fix is usually taken from those bands, and is only rough.", "HSE06 can hold up moments and open a false gap in a compound that is really a metal, as many with one d electron or a mixed valence are.", "Coordinates of k are in the reciprocal axes of the conventional cell.", "The remaining notes are on the crystal's structure and ground state.", "r²SCAN+U can choose the wrong magnetic order, or give one to a crystal that really has none."], "caution": "The crystal's structure or ground state is in some doubt; see the notes after the results.", "values": {"band_gap_eV": 1.68, "gap_type": "indirect", "valence_top_at": "near k = (0.5, 0, 0.5)", "conduction_bottom_at": "zone-boundary point k = (0.5, 0, 0)", "least_direct_gap_eV": 1.75, "least_direct_gap_at": "near k = (0.33, 0, 0.4)", "sizes_of_the_largest_moments_within_atomic_spheres_μB": {"V": 1.53}}, "structure": {"cell": {"a": 9.064, "b": 6.232, "c": 6.53}, "sites": [["V", "2a", 0, 0, 0], ["V", "2b", 0.5, 0, 0.4973], ["V", "4c", 0.1551, 0, 0.4984], ["V", "4c", 0.3358, 0, 0.9572], ["O", "2a", 0, 0, 0.303], ["O", "2a", 0, 0, 0.6904], ["O", "4c", 0.3342, 0, 0.6921], ["O", "4e", 0.5, 0.1939, 0.9954], ["O", "8f", 0.1755, 0.2044, 0.9957], ["F", "4c", 0.3325, 0, 0.2911]], "relaxed_in": "r²SCAN+U (U = 1 eV on V)", "starting_structure": "a calculated one from the Alexandria database"}, "ground_state": {"method": "r²SCAN+U", "program": "dft", "energy_above_hull_meV_per_atom": 6, "band_gap_eV": 0.38, "magnetic_order": "ferromagnetic"}, "notes_on_the_results": {"notes": ["Both edges belong to the majority spin.", "The remaining notes are on the crystal's structure and ground state.", "The crystal lies 6 meV per atom above another structure of this formula, one from the Materials Project in space group Pmn2_1."]}, "run_times": {"this_property": ["HSE06 single point with band energies (18 atoms, 75 k-points, bands at 12 k-points, spin-polarised): 81 s on 16 vCPUs (AMD EPYC)."]}}